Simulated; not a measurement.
{"series": "Fluorite oxides with 1 Mg on cation sites and 1 anion vacancy, in a cell of 32 formula units, as a (111) film at -3% strain", "what_changes": "the host", "about": "These values are gathered from the members' own records, and the series may have further members that aren't given here. A pair of members is compared in the methods that have both. The methods disagree on it if two put it in opposite orders, each by more than any stated margin, and it's otherwise too close to tell if one is within that margin. Signs are counted likewise. A percentage is null where the mean size is within the margin. Agreement between methods doesn't show that they're right.", "quantities": [{"quantity": "the tetragonal (P4₂/nmc) phase's energy over that of the polar phase in the film's named orientation, in meV per formula unit", "methods_and_checks": ["DFT, from structures that the learned potential PET-MAD proposed. Each semilocal functional has its own relaxations, and any other method is a single point on those of r²SCAN+rVV10. A film is a bulk cell, strained from its own composition's stress-free polar phase. This phase takes its lowest orientation on that plane in r²SCAN+rVV10, while the polar one that it's set against isn't turned. The other methods mostly keep that orientation, which needn't be their lowest. The nearest checks against measurements follow, for r²SCAN+rVV10. The tetragonal phase's energy over the monoclinic's at 0 K, against the heats of that change in hot HfO2 and ZrO2: 28% too high on 2 values (mark 30%); the change is 98% off. This missed our marks. Whether the dopants with which one lab found a high remanent polarisation (Y, La, Sr, Ba, Nd, Sm and Er) favour polar over monoclinic HfO2, at 6.25%, more than those with a low one (Al, Ga, In, Mg, Co and Ni): 42 of 42 pairs go the right way. This met our marks. The order within either group wasn't tested. Which way HfO2's phases move with more Y, Sr, Ba, Mg or Ce, against experiment: 5 of 6 go the right way. This met our marks. The wrong one is Mg's."], "members": [{"member": "Hf0.5Zr0.5O2", "note": "A cell that was begun as the monoclinic phase ended nearest to the tetragonal one, 18.4 meV per formula unit lower in r²SCAN+rVV10, and isn't counted. A cell that was begun as the Pbcn phase ended nearest to the tetragonal one, 14.4 meV per formula unit lower in r²SCAN+rVV10, and isn't counted. Its own record lists a doubt. The cell that is listed as tetragonal is so only on average. It has distorted with the cell's own period, and only 15% of the Hf and Zr that could have eight bonds keep them. An undistorted tetragonal phase would lie higher.", "r²SCAN": -24.0, "PBEsol": -26.2, "LDA": -24.9, "HSE06": -34.7}, {"member": "HfO2", "note": "A cell that was begun as the Pbcn phase ended nearest to the tetragonal one, 32.0 meV per formula unit lower in r²SCAN+rVV10, and isn't counted. Its own record lists a doubt. The cell that is listed as tetragonal is so only on average. It has distorted with the cell's own period, and only 0% of the Hf and Zr that could have eight bonds keep them. An undistorted tetragonal phase would lie higher.", "r²SCAN+rVV10": -12.3, "r²SCAN": -19.6, "PBEsol": -22.6, "LDA": -16.9, "HSE06": -41.9}, {"member": "ZrO2", "note": "No value, as the tetragonal phase distorted past our own limits for counting it as that phase."}]}, {"quantity": "the best-oriented polar phase's energy over that of the polar phase in the film's named orientation, in meV per formula unit", "methods_and_checks": ["DFT, from structures that the learned potential PET-MAD proposed. Each semilocal functional has its own relaxations, and any other method is a single point on those of r²SCAN+rVV10. A film is a bulk cell, strained from its own composition's stress-free polar phase. This phase takes its lowest orientation on that plane in r²SCAN+rVV10, while the polar one that it's set against isn't turned. The other methods mostly keep that orientation, which needn't be their lowest. The nearest checks against measurements follow, for r²SCAN+rVV10. The tetragonal phase's energy over the monoclinic's at 0 K, against the heats of that change in hot HfO2 and ZrO2: 28% too high on 2 values (mark 30%); the change is 98% off. This missed our marks. Whether the dopants with which one lab found a high remanent polarisation (Y, La, Sr, Ba, Nd, Sm and Er) favour polar over monoclinic HfO2, at 6.25%, more than those with a low one (Al, Ga, In, Mg, Co and Ni): 42 of 42 pairs go the right way. This met our marks. The order within either group wasn't tested. Which way HfO2's phases move with more Y, Sr, Ba, Mg or Ce, against experiment: 5 of 6 go the right way. This met our marks. The wrong one is Mg's."], "members": [{"member": "Hf0.5Zr0.5O2", "r²SCAN+rVV10": 0.0, "r²SCAN": 0.0, "PBEsol": 0.0, "LDA": 0.0, "HSE06": 0.0}, {"member": "HfO2", "r²SCAN+rVV10": 0.0, "r²SCAN": 0.0, "PBEsol": 0.0, "LDA": 0.0, "HSE06": 0.0}, {"member": "ZrO2", "r²SCAN+rVV10": 0.0, "r²SCAN": 0.0, "PBEsol": -0.1, "LDA": -0.1, "HSE06": 0.0}], "agreement": {"margin": 2.0, "all methods": {"on_each_member's_sign": {"agree": 0, "disagree": 0, "too_close_to_tell": 3}, "on_each_pair's_order": {"agree": 0, "disagree": 0, "too_close_to_tell": 3}}, "r²SCAN against r²SCAN+rVV10": {"on_each_member's_sign": {"agree": 0, "disagree": 0, "too_close_to_tell": 3}, "on_each_pair's_order": {"agree": 0, "disagree": 0, "too_close_to_tell": 3}, "mean_difference": 0.0, "mean_absolute_difference_as_percent_of_the_mean_size": null, "mean_absolute_difference_in_changes_between_members_as_percent_of_their_mean_size": null}, "PBEsol against r²SCAN+rVV10": {"on_each_member's_sign": {"agree": 0, "disagree": 0, "too_close_to_tell": 3}, "on_each_pair's_order": {"agree": 0, "disagree": 0, "too_close_to_tell": 3}, "mean_difference": -0.0333, "mean_absolute_difference_as_percent_of_the_mean_size": null, "mean_absolute_difference_in_changes_between_members_as_percent_of_their_mean_size": null}, "LDA against r²SCAN+rVV10": {"on_each_member's_sign": {"agree": 0, "disagree": 0, "too_close_to_tell": 3}, "on_each_pair's_order": {"agree": 0, "disagree": 0, "too_close_to_tell": 3}, "mean_difference": -0.0333, "mean_absolute_difference_as_percent_of_the_mean_size": null, "mean_absolute_difference_in_changes_between_members_as_percent_of_their_mean_size": null}, "HSE06 against r²SCAN+rVV10": {"on_each_member's_sign": {"agree": 0, "disagree": 0, "too_close_to_tell": 3}, "on_each_pair's_order": {"agree": 0, "disagree": 0, "too_close_to_tell": 3}, "mean_difference": 0.0, "mean_absolute_difference_as_percent_of_the_mean_size": null, "mean_absolute_difference_in_changes_between_members_as_percent_of_their_mean_size": null}}}, {"quantity": "the polar phase's gap, in eV", "methods_and_checks": ["DFT, from structures that the learned potential PET-MAD proposed. Each semilocal functional has its own relaxations, and any other method is a single point on those of r²SCAN+rVV10. A film is a bulk cell, strained from its own composition's stress-free polar phase. The gap counts a defect's level. The nearest checks against measurements follow. The HSE06 gap, against a film of Hf0.5Zr0.5O2: 6% too high on 1 value (mark 10%). This met our marks."], "members": [{"member": "Hf0.5Zr0.5O2", "r²SCAN+rVV10": 4.15, "r²SCAN": 4.22, "PBEsol": 3.72, "LDA": 3.69, "HSE06": 5.31}, {"member": "HfO2", "r²SCAN+rVV10": 4.23, "r²SCAN": 4.32, "PBEsol": 3.81, "LDA": 3.75, "HSE06": 5.42}, {"member": "ZrO2", "r²SCAN+rVV10": 4.04, "r²SCAN": 4.1, "PBEsol": 3.62, "LDA": 3.6, "HSE06": 5.19}], "agreement": {"margin": 0.03, "all methods": {"on_each_member's_sign": {"agree": 3, "disagree": 0}, "on_each_pair's_order": {"agree": 3, "disagree": 0}}, "r²SCAN against r²SCAN+rVV10": {"on_each_member's_sign": {"agree": 3, "disagree": 0}, "on_each_pair's_order": {"agree": 3, "disagree": 0}, "mean_difference": 0.0733, "mean_absolute_difference_as_percent_of_the_mean_size": 1.8, "mean_absolute_difference_in_changes_between_members_as_percent_of_their_mean_size": 15.8}, "PBEsol against r²SCAN+rVV10": {"on_each_member's_sign": {"agree": 3, "disagree": 0}, "on_each_pair's_order": {"agree": 3, "disagree": 0}, "mean_difference": -0.423, "mean_absolute_difference_as_percent_of_the_mean_size": 10.2, "mean_absolute_difference_in_changes_between_members_as_percent_of_their_mean_size": 5.3}, "LDA against r²SCAN+rVV10": {"on_each_member's_sign": {"agree": 3, "disagree": 0}, "on_each_pair's_order": {"agree": 3, "disagree": 0}, "mean_difference": -0.46, "mean_absolute_difference_as_percent_of_the_mean_size": 11.1, "mean_absolute_difference_in_changes_between_members_as_percent_of_their_mean_size": 21.1}, "HSE06 against r²SCAN+rVV10": {"on_each_member's_sign": {"agree": 3, "disagree": 0}, "on_each_pair's_order": {"agree": 3, "disagree": 0}, "mean_difference": 1.17, "mean_absolute_difference_as_percent_of_the_mean_size": 28.2, "mean_absolute_difference_in_changes_between_members_as_percent_of_their_mean_size": 21.1}}}, {"quantity": "the barrier to uniform reversal by the tetragonal structure, in meV per formula unit", "methods_and_checks": ["DFT, from structures that the learned potential PET-MAD proposed. Each semilocal functional has its own relaxations, and any other method is a single point on those of r²SCAN+rVV10. A film is a bulk cell, strained from its own composition's stress-free polar phase. A barrier is its top over the starting state, so it leaves out the larger climb from any lower structure on the way. Barriers have no measured values. The nearest checks against measurements follow, for r²SCAN+rVV10. The steepest slope of a uniform reversal's energy against its polarisation, on the route where it's least, against the coercive fields along c of (111) HfO2 films with Ce, Y or Zr: 7.7 times as large on 5 values (mark 50%). This missed our marks. Films switch by nuclei and moving walls."], "members": [{"member": "Hf0.5Zr0.5O2", "r²SCAN+rVV10": 31.0, "r²SCAN": 28.7, "PBEsol": 28.2, "LDA": 26.1, "HSE06": 22.2}, {"member": "HfO2", "r²SCAN+rVV10": 41.0, "r²SCAN": 36.4, "PBEsol": 35.7, "LDA": 38.4, "HSE06": 25.5}, {"member": "ZrO2", "note": "No value, as the reversed state relaxed to a structure nearer to the tetragonal phase."}], "agreement": {"margin": 2.0, "all methods": {"on_each_member's_sign": {"agree": 2, "disagree": 0}, "on_each_pair's_order": {"agree": 1, "disagree": 0}}, "r²SCAN against r²SCAN+rVV10": {"on_each_member's_sign": {"agree": 2, "disagree": 0}, "on_each_pair's_order": {"agree": 1, "disagree": 0}, "mean_difference": -3.45, "mean_absolute_difference_as_percent_of_the_mean_size": 9.6, "mean_absolute_difference_in_changes_between_members_as_percent_of_their_mean_size": 23.0}, "PBEsol against r²SCAN+rVV10": {"on_each_member's_sign": {"agree": 2, "disagree": 0}, "on_each_pair's_order": {"agree": 1, "disagree": 0}, "mean_difference": -4.05, "mean_absolute_difference_as_percent_of_the_mean_size": 11.2, "mean_absolute_difference_in_changes_between_members_as_percent_of_their_mean_size": 25.0}, "LDA against r²SCAN+rVV10": {"on_each_member's_sign": {"agree": 2, "disagree": 0}, "on_each_pair's_order": {"agree": 1, "disagree": 0}, "mean_difference": -3.75, "mean_absolute_difference_as_percent_of_the_mean_size": 10.4, "mean_absolute_difference_in_changes_between_members_as_percent_of_their_mean_size": 23.0}, "HSE06 against r²SCAN+rVV10": {"on_each_member's_sign": {"agree": 2, "disagree": 0}, "on_each_pair's_order": {"agree": 1, "disagree": 0}, "mean_difference": -12.2, "mean_absolute_difference_as_percent_of_the_mean_size": 33.8, "mean_absolute_difference_in_changes_between_members_as_percent_of_their_mean_size": 67.0}}}, {"quantity": "the barrier to uniform reversal across the cation planes, in meV per formula unit", "methods_and_checks": ["DFT, from structures that the learned potential PET-MAD proposed. Each semilocal functional has its own relaxations, and any other method is a single point on those of r²SCAN+rVV10. A film is a bulk cell, strained from its own composition's stress-free polar phase. A barrier is its top over the starting state, so it leaves out the larger climb from any lower structure on the way. Barriers have no measured values. The nearest checks against measurements follow, for r²SCAN+rVV10. The steepest slope of a uniform reversal's energy against its polarisation, on the route where it's least, against the coercive fields along c of (111) HfO2 films with Ce, Y or Zr: 7.7 times as large on 5 values (mark 50%). This missed our marks. Films switch by nuclei and moving walls."], "members": [{"member": "Hf0.5Zr0.5O2", "note": "Its own record lists a doubt. In LDA, the reversed state of the route across the cation planes distorted past our own limits for counting it as that phase, or changed its variant.", "r²SCAN+rVV10": 120.9, "r²SCAN": 133.1, "PBEsol": 124.2, "HSE06": 147.5}, {"member": "HfO2", "r²SCAN+rVV10": 136.4, "r²SCAN": 148.3, "PBEsol": 138.9, "LDA": 134.6, "HSE06": 158.9}, {"member": "ZrO2", "note": "Its own record lists a doubt. In r²SCAN, the reversed state of the route across the cation planes relaxed to a structure nearer to the tetragonal phase. In PBEsol, the reversed state of the route across the cation planes relaxed to a structure nearer to the tetragonal phase. In LDA, the reversed state of the route across the cation planes relaxed to a structure nearer to the tetragonal phase.", "r²SCAN+rVV10": 101.6, "HSE06": 132.1}], "agreement": {"margin": 2.0, "all methods": {"on_each_member's_sign": {"agree": 3, "disagree": 0}, "on_each_pair's_order": {"agree": 3, "disagree": 0}}, "HSE06 against r²SCAN+rVV10": {"on_each_member's_sign": {"agree": 3, "disagree": 0}, "on_each_pair's_order": {"agree": 3, "disagree": 0}, "mean_difference": 26.5, "mean_absolute_difference_as_percent_of_the_mean_size": 22.2, "mean_absolute_difference_in_changes_between_members_as_percent_of_their_mean_size": 23.0}, "r²SCAN against r²SCAN+rVV10": {"on_each_member's_sign": {"agree": 2, "disagree": 0}, "on_each_pair's_order": {"agree": 1, "disagree": 0}, "mean_difference": 12.0, "mean_absolute_difference_as_percent_of_the_mean_size": 9.4, "mean_absolute_difference_in_changes_between_members_as_percent_of_their_mean_size": 1.9}, "PBEsol against r²SCAN+rVV10": {"on_each_member's_sign": {"agree": 2, "disagree": 0}, "on_each_pair's_order": {"agree": 1, "disagree": 0}, "mean_difference": 2.9, "mean_absolute_difference_as_percent_of_the_mean_size": 2.3, "mean_absolute_difference_in_changes_between_members_as_percent_of_their_mean_size": 5.2}}}, {"quantity": "the barrier on the lowest free path found, in meV per formula unit", "methods_and_checks": ["DFT, from structures that the learned potential PET-MAD proposed. Each semilocal functional has its own relaxations, and any other method is a single point on those of r²SCAN+rVV10. A film is a bulk cell, strained from its own composition's stress-free polar phase. A barrier is its top over the starting state, so it leaves out the larger climb from any lower structure on the way. On a free path the rows of atoms needn't reverse in step, so its barrier depends on the cell's size. The main method is r²SCAN+rVV10. The other methods have only the saddle that is highest in the main one. Barriers have no measured values. The nearest checks against measurements follow, for r²SCAN+rVV10. The steepest slope of a uniform reversal's energy against its polarisation, on the route where it's least, against the coercive fields along c of (111) HfO2 films with Ce, Y or Zr: 7.7 times as large on 5 values (mark 50%). This missed our marks. Films switch by nuclei and moving walls."], "members": [{"member": "Hf0.5Zr0.5O2", "note": "Its own record lists a doubt. In PET-MAD the free path passes through a structure 34 meV per formula unit below both polar states. The barrier that is given counts from the start, and the climb out of that structure is larger. On the free path HSE06 has only a point at the r²SCAN+rVV10 top, and is much lower there. Its own top may lie elsewhere on that path and be higher.", "r²SCAN+rVV10": 20.5, "r²SCAN": 18.5, "PBEsol": 18.1, "LDA": 17.7, "HSE06": 13.8}, {"member": "HfO2", "note": "Its own record lists a doubt. In PET-MAD the free path passes through a structure 30 meV per formula unit below both polar states. The barrier that is given counts from the start, and the climb out of that structure is larger.", "r²SCAN+rVV10": 23.7, "r²SCAN": 24.9, "PBEsol": 23.2, "LDA": 24.0, "HSE06": 25.5}, {"member": "ZrO2", "note": "Not every route had a reversed state to search towards. Its own record lists a doubt. In PET-MAD the free path passes through a structure 22 meV per formula unit below both polar states. The barrier that is given counts from the start, and the climb out of that structure is larger.", "r²SCAN+rVV10": 18.9, "r²SCAN": 20.6, "PBEsol": 19.1, "LDA": 19.8, "HSE06": 23.9}], "agreement": {"margin": 2.0, "all methods": {"on_each_member's_sign": {"agree": 3, "disagree": 0}, "on_each_pair's_order": {"agree": 1, "disagree": 0, "too_close_to_tell": 2}}, "r²SCAN against r²SCAN+rVV10": {"on_each_member's_sign": {"agree": 3, "disagree": 0}, "on_each_pair's_order": {"agree": 2, "disagree": 0, "too_close_to_tell": 1}, "mean_difference": 0.3, "mean_absolute_difference_as_percent_of_the_mean_size": 7.8, "mean_absolute_difference_in_changes_between_members_as_percent_of_their_mean_size": 77.1}, "PBEsol against r²SCAN+rVV10": {"on_each_member's_sign": {"agree": 3, "disagree": 0}, "on_each_pair's_order": {"agree": 2, "disagree": 0, "too_close_to_tell": 1}, "mean_difference": -0.9, "mean_absolute_difference_as_percent_of_the_mean_size": 4.9, "mean_absolute_difference_in_changes_between_members_as_percent_of_their_mean_size": 54.2}, "LDA against r²SCAN+rVV10": {"on_each_member's_sign": {"agree": 3, "disagree": 0}, "on_each_pair's_order": {"agree": 2, "disagree": 0, "too_close_to_tell": 1}, "mean_difference": -0.533, "mean_absolute_difference_as_percent_of_the_mean_size": 6.3, "mean_absolute_difference_in_changes_between_members_as_percent_of_their_mean_size": 77.1}, "HSE06 against r²SCAN+rVV10": {"on_each_member's_sign": {"agree": 3, "disagree": 0}, "on_each_pair's_order": {"agree": 1, "disagree": 0, "too_close_to_tell": 2}, "mean_difference": 0.0333, "mean_absolute_difference_as_percent_of_the_mean_size": 21.4, "mean_absolute_difference_in_changes_between_members_as_percent_of_their_mean_size": 243.7}}}, {"quantity": "the polarisation that reverses by the tetragonal structure, in μC/cm²", "methods_and_checks": ["DFT, from structures that the learned potential PET-MAD proposed. Each semilocal functional has its own relaxations, and any other method is a single point on those of r²SCAN+rVV10. A film is a bulk cell, strained from its own composition's stress-free polar phase. The nearest checks against measurements follow, for r²SCAN+rVV10. The polarisation by the tetragonal route, against spontaneous ones inferred from Y-doped HfO2 films: 12% off on 3 values (mark 20%). This met our marks. That polarisation, against √3 times the remanent one of (111) HfO2 films with Ce, Y or Zr: 2.1 times as large on 5 values (mark 20%); the changes are 46% off; 2 of 2 go the right way. This missed our marks. A remanent value counts only the part of a film that is polar and switches."], "members": [{"member": "Hf0.5Zr0.5O2", "r²SCAN+rVV10": 53.0, "r²SCAN": 51.4, "PBEsol": 53.6, "LDA": 54.5}, {"member": "HfO2", "r²SCAN+rVV10": 54.6, "r²SCAN": 52.5, "PBEsol": 54.5, "LDA": 56.7}, {"member": "ZrO2", "note": "No value, as the reversed state relaxed to a structure nearer to the tetragonal phase."}], "agreement": {"margin": 0.3, "all methods": {"on_each_member's_sign": {"agree": 2, "disagree": 0}, "on_each_pair's_order": {"agree": 1, "disagree": 0}}, "r²SCAN against r²SCAN+rVV10": {"on_each_member's_sign": {"agree": 2, "disagree": 0}, "on_each_pair's_order": {"agree": 1, "disagree": 0}, "mean_difference": -1.85, "mean_absolute_difference_as_percent_of_the_mean_size": 3.4, "mean_absolute_difference_in_changes_between_members_as_percent_of_their_mean_size": 31.2}, "PBEsol against r²SCAN+rVV10": {"on_each_member's_sign": {"agree": 2, "disagree": 0}, "on_each_pair's_order": {"agree": 1, "disagree": 0}, "mean_difference": 0.25, "mean_absolute_difference_as_percent_of_the_mean_size": 0.7, "mean_absolute_difference_in_changes_between_members_as_percent_of_their_mean_size": 43.8}, "LDA against r²SCAN+rVV10": {"on_each_member's_sign": {"agree": 2, "disagree": 0}, "on_each_pair's_order": {"agree": 1, "disagree": 0}, "mean_difference": 1.8, "mean_absolute_difference_as_percent_of_the_mean_size": 3.3, "mean_absolute_difference_in_changes_between_members_as_percent_of_their_mean_size": 37.5}}}, {"quantity": "the polarisation that reverses across the cation planes, in μC/cm²", "methods_and_checks": ["DFT, from structures that the learned potential PET-MAD proposed. Each semilocal functional has its own relaxations, and any other method is a single point on those of r²SCAN+rVV10. A film is a bulk cell, strained from its own composition's stress-free polar phase. The nearest checks against measurements follow, for r²SCAN+rVV10. The polarisation by the tetragonal route, against spontaneous ones inferred from Y-doped HfO2 films: 12% off on 3 values (mark 20%). This met our marks. That polarisation, against √3 times the remanent one of (111) HfO2 films with Ce, Y or Zr: 2.1 times as large on 5 values (mark 20%); the changes are 46% off; 2 of 2 go the right way. This missed our marks. A remanent value counts only the part of a film that is polar and switches."], "members": [{"member": "Hf0.5Zr0.5O2", "note": "Its own record lists a doubt. In LDA, the reversed state of the route across the cation planes distorted past our own limits for counting it as that phase, or changed its variant.", "r²SCAN+rVV10": 66.2, "r²SCAN": 67.5, "PBEsol": 66.3}, {"member": "HfO2", "r²SCAN+rVV10": 65.2, "r²SCAN": 66.6, "PBEsol": 65.3, "LDA": 65.7}, {"member": "ZrO2", "note": "Its own record lists a doubt. In r²SCAN, the reversed state of the route across the cation planes relaxed to a structure nearer to the tetragonal phase. In PBEsol, the reversed state of the route across the cation planes relaxed to a structure nearer to the tetragonal phase. In LDA, the reversed state of the route across the cation planes relaxed to a structure nearer to the tetragonal phase.", "r²SCAN+rVV10": 65.5}], "agreement": {"margin": 0.3, "all methods": {"on_each_member's_sign": {"agree": 2, "disagree": 0}, "on_each_pair's_order": {"agree": 1, "disagree": 0}}, "r²SCAN against r²SCAN+rVV10": {"on_each_member's_sign": {"agree": 2, "disagree": 0}, "on_each_pair's_order": {"agree": 1, "disagree": 0}, "mean_difference": 1.35, "mean_absolute_difference_as_percent_of_the_mean_size": 2.1, "mean_absolute_difference_in_changes_between_members_as_percent_of_their_mean_size": 10.0}, "PBEsol against r²SCAN+rVV10": {"on_each_member's_sign": {"agree": 2, "disagree": 0}, "on_each_pair's_order": {"agree": 1, "disagree": 0}, "mean_difference": 0.1, "mean_absolute_difference_as_percent_of_the_mean_size": 0.2, "mean_absolute_difference_in_changes_between_members_as_percent_of_their_mean_size": 0.0}}}]}